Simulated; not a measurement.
{"formula": "ZrTi3Sb4", "space_group": "R3", "property": "surface energy and work function", "of": {"face": "(1 1 -2 0)", "terminations": ["Sb, with TiSb at 0.75 Å beneath it as cut", "Sb, with ZrSb at 0.73 Å beneath it as cut"]}, "method": {"name": "r²SCAN on a slab", "program": "dft", "known_error": "In our r²SCAN tests, work functions were 0.2 eV too low on average and up to 0.7 (37 faces of 16 crystals), and five elements' mean surface energies within 21% of measurement; compounds' are untested."}, "notes": ["The surface stress is rough: in our test on one face of a metal, it went from 0.8 to 1.9 N/m with the mesh and the thickness.", "The slab's two sides differ, so its energy and stress are their means, and any pair of numbers is in the order of the terminations.", "The slab is bare and stoichiometric. A learned potential (PET-OMat) chose its cut and starting positions, from which r²SCAN relaxed it, with its middle held. A reconstruction may have been missed, and no other thickness was tried.", "The values leave out spin–orbit coupling."], "values": {"mean_surface_energy_J_per_m2": 1.07, "work_function_eV": [4.66, 4.45], "mean_tensile_surface_stress_averaged_over_directions_N_per_m": 2.2, "outer_atoms_move_out_from_slab_middle_A": [{"Sb": 0.06}, {"Sb": 0.04}]}, "structure": {"cell": {"a": 7.731, "c": 9.506}, "sites": [["Zr", "3a", 0, 0, 0], ["Ti", "9b", 0.0214, 0.7604, 0.4774], ["Sb", "3a", 0, 0, 0.6955], ["Sb", "9b", 0.1041, 0.3978, 0.9127]], "relaxed_in": "r²SCAN", "starting_structure": "a calculated one from the Open Quantum Materials Database", "slab": {"atoms": 24, "thickness_A": 11.6, "surface_cell": {"a": 5.47, "b": 7.75, "gamma": 89.8}}}, "ground_state": {"method": "r²SCAN", "program": "dft", "energy_above_hull_meV_per_atom": 50, "magnetic_order": "none"}, "notes_on_the_results": {"notes": ["The cut breaks 18.9 Ti–Sb (2.81 to 3.05 Å), 4.7 Ti–Ti (3.36 Å), 4.7 Zr–Sb (2.88 to 3.04 Å) and 4.7 Zr–Ti (3.35 to 3.36 Å) bonds per nm², for the two new faces together.", "Another cut of this face gives 1.14 J/m², as the mean of its two sides."]}, "run_times": {"this_property": ["The learned potential PET-OMat, first guess at the structure, which DFT may not use (8 atoms): 10 s on 4 vCPUs (AMD EPYC).", "The learned potential PET-OMat, screening and relaxations of candidate slabs, 3 runs (at most 112 atoms): from 47 s (1 face) to 2.6 min (12 faces) on 16 vCPUs, summing to 4.7 min.", "r²SCAN relaxation in a fixed cell, 5 runs (cell with vacuum): from 43 s (24 atoms, 49 k-points, 6 steps) to 3.1 min (24 atoms, 35 k-points, 11 steps) on 16 vCPUs, summing to 11 min.", "r²SCAN single point, 10 runs: from 26 s (8 atoms, 1,200 k-points) to 3.5 min (48 atoms, 40 k-points, cell with vacuum) on 16 vCPUs, summing to 17 min.", "Together these used 8.8 vCPU-hours.", "These runs were for 5 cuts of its faces together."]}}